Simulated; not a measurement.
{"formula": "PbEu2I6", "space_group": "R-3m", "property": "relaxed structure and formation energy", "method": {"name": "r²SCAN+rVV10", "program": "dft", "known_error": "On layered crystals in our tests, it missed measured formation enthalpies by 0.08 eV per atom and volumes by 1.9% on average. Its competing phases and elements may have used any of our builds. Put on one zero, their energies agreed within 0.13 meV per atom in nine of ten, but about one magnetic run in fifty ended in another state."}, "notes": ["A learned potential took the relaxation's first steps, and DFT finished it. No distortion of lower symmetry was looked for, except any that an order of spins or orbitals brings, so the crystal may be unstable against one.", "The values with spin–orbit coupling rest on a further run, with no atom moved and the spins started along c. All the others leave it out. In our tests on four compounds of Pb, formation energies lay 0.12 eV per atom below measured enthalpies on average without the coupling, and 0.03 below with it.", "The hull is built from a list of measured and predicted phases of these elements, in the same method. Most of those were relaxed by a learned potential and then loosely by DFT, which in a few left the potential's cell as it was.", "Without spin–orbit coupling, which lowers free atoms of Tl, Pb, Bi and Po, the cohesive energy is too high.", "A label such as I1 counts that element's sites, in the structure's order.", "Through its 6 I, Pb shares edges with 6 Pb. Through its 6 I, Eu shares edges with 6 Eu.", "r²SCAN can make the volume of a compound of divalent Eu 5% too small.", "With spin–orbit coupling a gap in r²SCAN+rVV10 is usually too narrow, so it needn't be nearer the real one than the gap without.", "r²SCAN+rVV10 can choose the wrong magnetic order, or give one to a crystal that really has none."], "caution": "Some of these results are doubtful; see the notes after them.", "values": {"formation_energy_eV_per_atom": -1.474, "energy_above_hull_meV_per_atom": 7, "cohesive_energy_eV_per_atom": 3.32, "band_gap_eV": 0.48, "gap_is_direct": true, "least_direct_gap_eV": 0.48, "density_g_per_cm3": 5.44, "volume_Å3_per_atom": 43.13, "magnetic_order": "ferromagnetic", "kind_of_order_is_decided_in_this_method": false, "net_moment_μB_per_formula_unit": 14.0, "formation_energy_with_spin_orbit_eV_per_atom": -1.431, "band_gap_with_spin_orbit_eV": 0.0, "dimensions_of_bonding": 2, "is_polar": false, "nearest_neighbours_Å": {"Eu–I": 3.23, "Pb–I": 3.24}, "neighbours": {"Pb": "6 I at 3.24 Å [PbI₆ octahedron]", "Eu": "6 I at 3.23 Å [EuI₆ octahedron]", "I1": "3 Eu at 3.23 Å", "I2": "3 Eu at 3.23 Å", "I3": "3 Pb at 3.24 Å"}, "lowest_mixture_of_other_formulas": [{"formula": "EuI2", "space_group": "Pnma", "share_of_atoms": 0.667, "formation_energy_eV_per_atom": -1.856, "structure_is_from": "the Materials Project"}, {"formula": "PbI2", "space_group": "P6_3mc", "share_of_atoms": 0.333, "formation_energy_eV_per_atom": -0.732, "structure_is_from": "the Materials Project"}], "energy_above_that_mixture_meV_per_atom": 7}, "structure": {"cell": {"a": 4.614, "c": 63.161}, "sites": [["Pb", "3a", 0, 0, 0], ["Eu", "6c", 0, 0, 0.4444], ["I", "6c", 0, 0, 0.0821], ["I", "6c", 0, 0, 0.1932], ["I", "6c", 0, 0, 0.304]], "relaxed_in": "r²SCAN+rVV10", "before_relaxation": {"source": "a calculated one, made by putting other elements into a structure from the Materials Project or the Crystallography Open Database and relaxing it with the learned potential PET-OMat", "space_group": "R-3m", "cell": {"a": 4.731, "c": 67.555}, "sites": [["Pb", "3a", 0, 0, 0], ["Eu", "6c", 0, 0, 0.4439], ["I", "6c", 0, 0, 0.0843], ["I", "6c", 0, 0, 0.196], ["I", "6c", 0, 0, 0.3062]]}}, "notes_on_the_results": {"notes": ["The lowest orders that were compared lie within 1 meV per magnetic atom of each other, so in this method the crystal would order only below about 10 K, if at all, unless other pairs of spins couple more strongly.", "The strongest bonds, judged by their lengths, form layers, and the shortest contact between those is I–I at 4.27 Å.", "The formation energy is relative to fcc Pb, distorted bcc Eu (antiferromagnetic in r²SCAN+rVV10) and solid I₂.", "Another structure of this formula, one from our own calculations in space group C2/m, lies 1 meV per atom below the crystal, which counts as a tie, and has nearly the same volume.", "The magnetic order is undecided, since the lowest states are too close to rank with confidence.", "The band gap is direct, at the zone-boundary point k = (0, 0, 1.5). Both edges of the gap belong to the majority spin. r²SCAN puts europium's filled 4f states too high, so the real gap may be much wider than r²SCAN's. Here k is in the reciprocal axes of the conventional cell.", "With spin–orbit coupling it has no gap, as the valence and conduction bands, of both spins together, touch."]}, "run_times": {"relaxation_and_ground_state": ["r²SCAN+rVV10 single point, 5 runs (9 atoms, spin-polarised): from 25 s (64 k-points, light settings) to 45 s (98 k-points, light settings) on 4 vCPUs (Intel Xeon), summing to 2.9 min.", "r²SCAN+rVV10 single point, 10 runs (spin-polarised): from 6 s (18 atoms, 49 k-points, light settings) to 77 s (36 atoms, 64 k-points, light settings) on 16 vCPUs, summing to 4.2 min.", "r²SCAN+rVV10 relaxation, 4 runs (9 atoms, spin-polarised): from 13 s (49 k-points, 2 steps) to 33 s (49 k-points, 7 steps) on 16 vCPUs (Intel Xeon), summing to 92 s.", "r²SCAN+rVV10 single point with band energies, 2 runs (9 atoms, 121 k-points, spin-polarised): 17 s (bands at 8 k-points) and 35 s (bands at 59 k-points) on 16 vCPUs (Intel Xeon).", "r²SCAN+rVV10 single point with band energies (9 atoms, 49 k-points, bands at 11 k-points, spin-polarised): 36 s on 4 vCPUs (Intel Xeon).", "r²SCAN+rVV10+SOC single point with band energies (9 atoms, 49 k-points, bands at 11 k-points): 29 s on 16 vCPUs (Intel Xeon).", "Together these used 2.1 vCPU-hours."]}}